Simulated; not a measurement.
{"formula": "V6Au2CN", "space_group": "P4/mmm", "property": "plasma frequency and Fermi velocity", "method": {"name": "r²SCAN", "program": "The DFT code and BoltzTraP2 26.3.1", "known_error": "In our tests on 28 metals, its plasma frequencies missed the measured ones by 13% in the median and were mostly too high, most of all in the magnets Fe and FeSn, at 1.7 and 2.6 times the measured."}, "notes": ["BoltzTraP2 interpolated the bands from 586 irreducible k-points. The sums over the Fermi surface are at 300 K, without spin–orbit coupling, averaged over magnetic domains. The plasma frequency is Drude's, unscreened. All electrons are taken to have one mean free path λ, which isn't calculated. Correlations that make electrons heavier are left out.", "These are the figures of the magnetic order that is given, and can change much with that order.", "The remaining notes are on the crystal's structure and ground state.", "r²SCAN can give a metal moments that are too large, or that the real one lacks, and can choose the wrong order."], "caution": "The crystal's structure or ground state is in some doubt; see the notes after the results.", "structure": {"cell": {"a": 4.004, "c": 7.997}, "sites": [["V", "2e", 0, 0.5, 0.5], ["V", "2f", 0, 0.5, 0], ["V", "2g", 0, 0, 0.251], ["Au", "2h", 0.5, 0.5, 0.2501], ["C", "1a", 0, 0, 0], ["N", "1b", 0, 0, 0.5]], "relaxed_in": "r²SCAN", "starting_structure": "a calculated one, made by putting other elements into a structure from the Materials Project or the Crystallography Open Database and relaxing it with the learned potential PET-OMat"}, "values": {"plasma_frequency_eV": 2.24, "rms_fermi_velocity_1e5_m_per_s": 2.39, "resistivity_times_mean_free_path_1e-16_ohm_m2": 25.2, "lowest_plasma_frequency_eV": 1.67, "highest_plasma_frequency_eV": 2.47, "resistivity_times_mean_free_path_along_best_axis_1e-16_ohm_m2": 21.5, "resistivity_times_mean_free_path_along_worst_axis_1e-16_ohm_m2": 39.0}, "ground_state": {"method": "r²SCAN", "program": "dft", "energy_above_hull_meV_per_atom": 1, "magnetic_order": "antiferromagnetic"}, "notes_on_the_results": {"notes": ["The plasma frequency is 2.47 eV in the ab plane and 1.67 along c, with a root mean square of 2.24. On their own k-mesh, these sums have 0.43 states per eV and atom at the Fermi level.", "The resistivity times λ is 21.5 × 10⁻¹⁶ Ω m² in the ab plane and 39.0 along c, with a harmonic mean of 25.2.", "The remaining notes are on the crystal's structure and ground state.", "In its magnetic order, a distortion strains the crystal by up to 0.6% and shifts atoms by up to 0.02 Å, which is averaged out in the structure that is given."]}, "run_times": {"this_property": ["r²SCAN single point with band energies, 5 runs (20 atoms, 360 k-points, spin-polarised): from 48 s (bands at 84 k-points) to 2.1 min (bands at 320 k-points) on 16 vCPUs (AMD EPYC), summing to 7.9 min.", "BoltzTraP2, band interpolation and Boltzmann transport, 3 runs (20 atoms, 16 bands): from 6 s (84 irreducible k-points) to 7 s (586 irreducible k-points) on 4 vCPUs (AMD EPYC), summing to 19 s.", "Together these used 2.1 vCPU-hours."]}}